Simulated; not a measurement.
{"material": "amorphous La₀.₈Al₀.₂O₁.₂₉N₀.₁₄ on GaN", "family": "amorphous insulators on GaN and silicon carbide", "design": {"channel": "GaN", "host": "La", "guest": "Al", "share": 0.2, "nitrogen": 0.1}, "what": "one periodic stack of amorphous La₀.₈Al₀.₂O₁.₂₉N₀.₁₄ and GaN(0001), with two interfaces", "formula": "Al8Ga120La33H18N127O60", "method": "Quenched from the melt with the learned potential PET-MAD, and partly relaxed in r²SCAN with the channel's inner planes held. The barriers use this stack's line-up, HSE06 edges for the channel, and dielectric-dependent PBE0 edges for the vibrating glass. The channel is two mirrored halves, whose backs are capped with hydrogen and face each other across a gap.", "check_against_measurements": {"summary": "Barriers for holes were compared with 18 photoemission values from three groups, mostly of simple oxides on GaN. A change of insulator within one group's values was 0.63 eV off, against 1.03 eV for predicting no change, but among the metal oxides alone it was hardly better than predicting no change. Barriers for electrons failed the same check (1.6 eV off, no better than no change), and oxynitrides, the interface's own dipole and the other properties are unchecked.", "properties": {"barrier for holes": {"bar": "missed, with an error in a change of 0.63 eV, where 0.5 was allowed and predicting no change gives 1.03", "least_change_taken_as_resolved": "0.65 eV"}}, "failed": {"barrier for electrons": "an error in a change of 1.63 eV, against a bar of 0.50 and 1.60 for predicting no change"}}, "known_limit": "Against 12 measured cases on GaN and SiC, ten of this method's conduction edges were within about 0.8 eV, as often high as low. MgO's was about 3 eV too low, and that of an oxide of Al and Ti 1.5 eV too high. So a change in the barrier for electrons between insulators was no better than predicting none.", "caveats": ["By our own rule, a cell is partly crystallised if its cations' strongest Bragg peak is over half a perfect crystal's. Glassy ones have 0.15 to 0.4 of it, and some lie between.", "The hybrid's gaps of these glasses can miss those of real films by about 2 eV either way. Silica's is 9.9 eV against a measured 8.9 (Afanas'ev and Stesmans, 2000), and MgO's barriers on GaN are 2.3 eV for holes and 0.1 for electrons, against a measured 1.2 and 2.8 (Supardan and colleagues, 2019)."], "against_photoemission": "This very pair wasn't compared. In the check's La₂O₃ on GaN, the barrier for holes is 0.97 eV below one group's measured value. Nitrogen moves the valence edge, and this design may miss by another amount.", "quench_ps": 13.8, "partly_crystallised": false, "strongest_bragg_peak_of_the_cations": 0.234, "barriers_ev": {"electrons": 1.808, "holes": -0.786}, "r2scan_gap_at_one_k_point_ev": 0.971, "largest_force_left_ev_angstrom": 0.548, "structure_from_learned_potential": {"lattice_angstrom": [[9.567, 5.524, 0.0], [-9.567, 5.524, 0.0], [0.0, 0.0, 47.18]], "sites_fractional": [["Ga", 0.9951, 0.493, 0.5952], ["Ga", 0.1606, 0.8262, 0.5984], ["Ga", 0.009, 0.003, 0.5993], ["Ga", 0.1654, 0.332, 0.5957], ["Ga", 0.3376, 0.6679, 0.5865], ["Ga", 0.3347, 0.1659, 0.5963], ["Ga", 0.4996, 0.4955, 0.5838], ["Ga", 0.6854, 0.8249, 0.5951], ["Ga", 0.4977, 0.9921, 0.5972], ["Ga", 0.6689, 0.3381, 0.5918], ["Ga", 0.8253, 0.6782, 0.5943], ["Ga", 0.8268, 0.1595, 0.5942], ["N", 0.1671, 0.6632, 0.5821], ["N", 0.33, 0.9933, 0.5835], ["N", 0.1702, 0.1686, 0.582], ["N", 0.3322, 0.4979, 0.5802], ["N", 0.5115, 0.8312, 0.5826], ["N", 0.4968, 0.3279, 0.5791], ["N", 0.6622, 0.6603, 0.5764], ["N", 0.8393, 0.9976, 0.5815], ["N", 0.6599, 0.1633, 0.5812], ["N", 0.8374, 0.5109, 0.5812], ["N", 0.0012, 0.8338, 0.5822], ["N", 0.9974, 0.3289, 0.5812], ["Ga", 0.1638, 0.6669, 0.5393], ["Ga", 0.3325, 0.9988, 0.5411], ["Ga", 0.1663, 0.1657, 0.5406], ["Ga", 0.3306, 0.4977, 0.5373], ["Ga", 0.5046, 0.8363, 0.5393], ["Ga", 0.499, 0.3293, 0.5378], ["Ga", 0.6687, 0.6684, 0.5364], ["Ga", 0.8358, 0.0004, 0.5402], ["Ga", 0.666, 0.1656, 0.5397], ["Ga", 0.8344, 0.5025, 0.5396], ["Ga", 0.0009, 0.8347, 0.5405], ["Ga", 0.9994, 0.3324, 0.5399], ["N", 0.0, 0.5, 0.5261], ["N", 0.1667, 0.8333, 0.5261], ["N", 0.0, 0.0, 0.5261], ["N", 0.1667, 0.3333, 0.5261], ["N", 0.3333, 0.6667, 0.5261], ["N", 0.3333, 0.1667, 0.5261], ["N", 0.5, 0.5, 0.5261], ["N", 0.6667, 0.8333, 0.5261], ["N", 0.5, 0.0, 0.5261], ["N", 0.6667, 0.3333, 0.5261], ["N", 0.8333, 0.6667, 0.5261], ["N", 0.8333, 0.1667, 0.5261], ["Ga", 0.0, 0.5, 0.4846], ["Ga", 0.1667, 0.8333, 0.4846], ["Ga", 0.0, 0.0, 0.4846], ["Ga", 0.1667, 0.3333, 0.4846], ["Ga", 0.3333, 0.6667, 0.4846], ["Ga", 0.3333, 0.1667, 0.4846], ["Ga", 0.5, 0.5, 0.4846], ["Ga", 0.6667, 0.8333, 0.4846], ["Ga", 0.5, 0.0, 0.4846], ["Ga", 0.6667, 0.3333, 0.4846], ["Ga", 0.8333, 0.6667, 0.4846], ["Ga", 0.8333, 0.1667, 0.4846], ["N", 0.1667, 0.6667, 0.471], ["N", 0.3333, 1.0, 0.471], ["N", 0.1667, 0.1667, 0.471], ["N", 0.3333, 0.5, 0.471], ["N", 0.5, 0.8333, 0.471], ["N", 0.5, 0.3333, 0.471], ["N", 0.6667, 0.6667, 0.471], ["N", 0.8333, 1.0, 0.471], ["N", 0.6667, 0.1667, 0.471], ["N", 0.8333, 0.5, 0.471], ["N", 0.0, 0.8333, 0.471], ["N", 1.0, 0.3333, 0.471], ["Ga", 0.1667, 0.6667, 0.4295], ["Ga", 0.3333, 1.0, 0.4295], ["Ga", 0.1667, 0.1667, 0.4295], ["Ga", 0.3333, 0.5, 0.4295], ["Ga", 0.5, 0.8333, 0.4295], ["Ga", 0.5, 0.3333, 0.4295], ["Ga", 0.6667, 0.6667, 0.4295], ["Ga", 0.8333, 1.0, 0.4295], ["Ga", 0.6667, 0.1667, 0.4295], ["Ga", 0.8333, 0.5, 0.4295], ["Ga", 0.0, 0.8333, 0.4295], ["Ga", 1.0, 0.3333, 0.4295], ["N", 0.0, 0.5, 0.416], ["N", 0.1667, 0.8333, 0.416], ["N", 0.0, 0.0, 0.416], ["N", 0.1667, 0.3333, 0.416], ["N", 0.3333, 0.6667, 0.416], ["N", 0.3333, 0.1667, 0.416], ["N", 0.5, 0.5, 0.416], ["N", 0.6667, 0.8333, 0.416], ["N", 0.5, 0.0, 0.416], ["N", 0.6667, 0.3333, 0.416], ["N", 0.8333, 0.6667, 0.416], ["N", 0.8333, 0.1667, 0.416], ["Ga", 0.0, 0.5, 0.3745], ["Ga", 0.1667, 0.8333, 0.3745], ["Ga", 0.0, 0.0, 0.3745], ["Ga", 0.1667, 0.3333, 0.3745], ["Ga", 0.3333, 0.6667, 0.3745], ["Ga", 0.3333, 0.1667, 0.3745], ["Ga", 0.5, 0.5, 0.3745], ["Ga", 0.6667, 0.8333, 0.3745], ["Ga", 0.5, 0.0, 0.3745], ["Ga", 0.6667, 0.3333, 0.3745], ["Ga", 0.8333, 0.6667, 0.3745], ["Ga", 0.8333, 0.1667, 0.3745], ["N", 0.1667, 0.6667, 0.3609], ["N", 0.3333, 1.0, 0.3609], ["N", 0.1667, 0.1667, 0.3609], ["N", 0.3333, 0.5, 0.3609], ["N", 0.5, 0.8333, 0.3609], ["N", 0.5, 0.3333, 0.3609], ["N", 0.6667, 0.6667, 0.3609], ["N", 0.8333, 1.0, 0.3609], ["N", 0.6667, 0.1667, 0.3609], ["N", 0.8333, 0.5, 0.3609], ["N", 0.0, 0.8333, 0.3609], ["N", 1.0, 0.3333, 0.3609], ["H", 0.3333, 1.0, 0.3393], ["H", 0.1667, 0.1667, 0.3393], ["H", 0.3333, 0.5, 0.3393], ["H", 0.5, 0.8333, 0.3393], ["H", 0.6667, 0.6667, 0.3393], ["H", 0.6667, 0.1667, 0.3393], ["H", 0.8333, 0.5, 0.3393], ["H", 0.0, 0.8333, 0.3393], ["H", 1.0, 0.3333, 0.3393], ["Ga", 0.9997, 0.5083, 0.9963], ["Ga", 0.1792, 0.8406, 0.9984], ["Ga", 0.0018, 0.9953, 0.9993], ["Ga", 0.1619, 0.3365, 0.9983], ["Ga", 0.3347, 0.6652, 0.9969], ["Ga", 0.3346, 0.1686, 0.013], ["Ga", 0.4896, 0.4928, 0.0018], ["Ga", 0.671, 0.8482, 0.9987], ["Ga", 0.5017, 0.0031, 0.0115], ["Ga", 0.6473, 0.3167, 0.9993], ["Ga", 0.823, 0.6599, 0.9979], ["Ga", 0.8327, 0.1746, 0.0003], ["N", 0.1705, 0.6702, 0.0118], ["N", 0.3335, 0.0009, 0.0171], ["N", 0.1648, 0.1673, 0.0137], ["N", 0.3269, 0.4991, 0.0139], ["N", 0.4984, 0.833, 0.0138], ["N", 0.5001, 0.3362, 0.0172], ["N", 0.6604, 0.6704, 0.0118], ["N", 0.8402, 0.0074, 0.013], ["N", 0.6679, 0.1679, 0.0167], ["N", 0.8223, 0.4914, 0.0109], ["N", 0.0002, 0.8261, 0.0119], ["N", 0.9998, 0.3415, 0.0127], ["Ga", 0.167, 0.6661, 0.0538], ["Ga", 0.3308, 0.9968, 0.0586], ["Ga", 0.1619, 0.1672, 0.0562], ["Ga", 0.3318, 0.4998, 0.0549], ["Ga", 0.4995, 0.8289, 0.0559], ["Ga", 0.5041, 0.3373, 0.0578], ["Ga", 0.6669, 0.6677, 0.0542], ["Ga", 0.8339, 0.0009, 0.0547], ["Ga", 0.6702, 0.17, 0.0573], ["Ga", 0.8331, 0.4994, 0.0536], ["Ga", 0.9997, 0.8315, 0.054], ["Ga", 0.0005, 0.3358, 0.0542], ["N", 0.0, 0.5, 0.0686], ["N", 0.1667, 0.8333, 0.0686], ["N", 0.0, 0.0, 0.0686], ["N", 0.1667, 0.3333, 0.0686], ["N", 0.3333, 0.6667, 0.0686], ["N", 0.3333, 0.1667, 0.0686], ["N", 0.5, 0.5, 0.0686], ["N", 0.6667, 0.8333, 0.0686], ["N", 0.5, 0.0, 0.0686], ["N", 0.6667, 0.3333, 0.0686], ["N", 0.8333, 0.6667, 0.0686], ["N", 0.8333, 0.1667, 0.0686], ["Ga", 0.0, 0.5, 0.1101], ["Ga", 0.1667, 0.8333, 0.1101], ["Ga", 0.0, 0.0, 0.1101], ["Ga", 0.1667, 0.3333, 0.1101], ["Ga", 0.3333, 0.6667, 0.1101], ["Ga", 0.3333, 0.1667, 0.1101], ["Ga", 0.5, 0.5, 0.1101], ["Ga", 0.6667, 0.8333, 0.1101], ["Ga", 0.5, 0.0, 0.1101], ["Ga", 0.6667, 0.3333, 0.1101], ["Ga", 0.8333, 0.6667, 0.1101], ["Ga", 0.8333, 0.1667, 0.1101], ["N", 0.1667, 0.6667, 0.1237], ["N", 0.3333, 1.0, 0.1237], ["N", 0.1667, 0.1667, 0.1237], ["N", 0.3333, 0.5, 0.1237], ["N", 0.5, 0.8333, 0.1237], ["N", 0.5, 0.3333, 0.1237], ["N", 0.6667, 0.6667, 0.1237], ["N", 0.8333, 1.0, 0.1237], ["N", 0.6667, 0.1667, 0.1237], ["N", 0.8333, 0.5, 0.1237], ["N", 0.0, 0.8333, 0.1237], ["N", 1.0, 0.3333, 0.1237], ["Ga", 0.1667, 0.6667, 0.1651], ["Ga", 0.3333, 1.0, 0.1651], ["Ga", 0.1667, 0.1667, 0.1651], ["Ga", 0.3333, 0.5, 0.1651], ["Ga", 0.5, 0.8333, 0.1651], ["Ga", 0.5, 0.3333, 0.1651], ["Ga", 0.6667, 0.6667, 0.1651], ["Ga", 0.8333, 1.0, 0.1651], ["Ga", 0.6667, 0.1667, 0.1651], ["Ga", 0.8333, 0.5, 0.1651], ["Ga", 0.0, 0.8333, 0.1651], ["Ga", 1.0, 0.3333, 0.1651], ["N", 0.0, 0.5, 0.1787], ["N", 0.1667, 0.8333, 0.1787], ["N", 0.0, 0.0, 0.1787], ["N", 0.1667, 0.3333, 0.1787], ["N", 0.3333, 0.6667, 0.1787], ["N", 0.3333, 0.1667, 0.1787], ["N", 0.5, 0.5, 0.1787], ["N", 0.6667, 0.8333, 0.1787], ["N", 0.5, 0.0, 0.1787], ["N", 0.6667, 0.3333, 0.1787], ["N", 0.8333, 0.6667, 0.1787], ["N", 0.8333, 0.1667, 0.1787], ["Ga", 0.0, 0.5, 0.2202], ["Ga", 0.1667, 0.8333, 0.2202], ["Ga", 0.0, 0.0, 0.2202], ["Ga", 0.1667, 0.3333, 0.2202], ["Ga", 0.3333, 0.6667, 0.2202], ["Ga", 0.3333, 0.1667, 0.2202], ["Ga", 0.5, 0.5, 0.2202], ["Ga", 0.6667, 0.8333, 0.2202], ["Ga", 0.5, 0.0, 0.2202], ["Ga", 0.6667, 0.3333, 0.2202], ["Ga", 0.8333, 0.6667, 0.2202], ["Ga", 0.8333, 0.1667, 0.2202], ["N", 0.1667, 0.6667, 0.2338], ["N", 0.3333, 1.0, 0.2338], ["N", 0.1667, 0.1667, 0.2338], ["N", 0.3333, 0.5, 0.2338], ["N", 0.5, 0.8333, 0.2338], ["N", 0.5, 0.3333, 0.2338], ["N", 0.6667, 0.6667, 0.2338], ["N", 0.8333, 1.0, 0.2338], ["N", 0.6667, 0.1667, 0.2338], ["N", 0.8333, 0.5, 0.2338], ["N", 0.0, 0.8333, 0.2338], ["N", 1.0, 0.3333, 0.2338], ["H", 0.3333, 1.0, 0.2554], ["H", 0.1667, 0.1667, 0.2554], ["H", 0.3333, 0.5, 0.2554], ["H", 0.5, 0.8333, 0.2554], ["H", 0.6667, 0.6667, 0.2554], ["H", 0.6667, 0.1667, 0.2554], ["H", 0.8333, 0.5, 0.2554], ["H", 0.0, 0.8333, 0.2554], ["H", 1.0, 0.3333, 0.2554], ["O", 0.2453, 0.4038, 0.8041], ["O", 0.9548, 0.3198, 0.9131], ["La", 0.182, 0.6202, 0.6616], ["O", 0.0127, 0.8173, 0.8913], ["La", 0.0371, 0.7501, 0.7211], ["O", 0.0958, 0.0994, 0.7834], ["La", 0.8998, 0.8644, 0.7883], ["O", 0.4875, 0.9551, 0.6357], ["O", 0.503, 0.6232, 0.7727], ["O", 0.0863, 0.8444, 0.833], ["O", 0.1803, 0.9908, 0.719], ["La", 0.9719, 0.2367, 0.7924], ["O", 0.1337, 0.6248, 0.8815], ["N", 0.8068, 0.6271, 0.813], ["La", 0.5911, 0.8612, 0.8688], ["La", 0.9159, 0.6197, 0.8552], ["O", 0.385, 0.61, 0.6668], ["La", 0.4089, 0.0688, 0.7356], ["O", 0.0022, 0.7137, 0.7665], ["La", 0.7598, 0.0183, 0.7296], ["O", 0.5321, 0.4002, 0.7872], ["O", 0.5288, 0.4395, 0.8555], ["Al", 0.6434, 0.4079, 0.7183], ["O", 0.8656, 0.8626, 0.7382], ["O", 0.3516, 0.8159, 0.8341], ["O", 0.3666, 0.1956, 0.6348], ["La", 0.2299, 0.0097, 0.6658], ["O", 0.6118, 0.0782, 0.8502], ["O", 0.3748, 0.0372, 0.7879], ["La", 0.9237, 0.1087, 0.9347], ["O", 0.637, 0.4152, 0.6819], ["Al", 0.7394, 0.7373, 0.715], ["La", 0.8404, 0.2308, 0.8694], ["La", 0.5841, 0.0201, 0.8005], ["O", 0.2486, 0.7727, 0.7019], ["O", 0.8015, 0.6572, 0.9586], ["La", 0.6234, 0.1839, 0.6579], ["N", 0.9782, 0.2617, 0.7362], ["La", 0.542, 0.2456, 0.8721], ["O", 0.193, 0.366, 0.6338], ["La", 0.1933, 0.7784, 0.7981], ["O", 0.0083, 0.2239, 0.8425], ["La", 0.3898, 0.3931, 0.6617], ["O", 0.7708, 0.8616, 0.8354], ["O", 0.0194, 0.5314, 0.8204], ["Al", 0.897, 0.3502, 0.7154], ["O", 0.8604, 0.7465, 0.6851], ["O", 0.6695, 0.3762, 0.6291], ["O", 0.0077, 0.544, 0.9575], ["La", 0.0226, 0.7916, 0.9383], ["La", 0.2978, 0.2145, 0.9482], ["Al", 0.2641, 0.2467, 0.886], ["O", 0.6674, 0.5694, 0.7328], ["O", 0.4612, 0.4417, 0.9644], ["La", 0.2568, 0.8723, 0.8709], ["O", 0.243, 0.8985, 0.9614], ["O", 0.4105, 0.263, 0.9079], ["O", 0.6721, 0.8849, 0.9601], ["La", 0.3112, 0.2052, 0.8088], ["O", 0.1498, 0.3124, 0.9596], ["O", 0.5293, 0.9498, 0.747], ["La", 0.8342, 0.5496, 0.6556], ["O", 0.7708, 0.3797, 0.7339], ["O", 0.6327, 0.1557, 0.911], ["N", 0.0343, 0.0088, 0.6388], ["La", 0.1977, 0.5077, 0.8464], ["O", 0.762, 0.2439, 0.801], ["La", 0.9847, 0.1988, 0.6608], ["O", 0.9833, 0.4809, 0.6339], ["O", 0.9829, 0.5135, 0.6945], ["O", 0.3683, 0.6677, 0.9588], ["La", 0.5928, 0.6034, 0.8176], ["Al", 0.8798, 0.8726, 0.6564], ["La", 0.9908, 0.992, 0.8624], ["O", 0.8182, 0.0205, 0.89], ["O", 0.5618, 0.2311, 0.9656], ["Al", 0.4622, 0.5269, 0.8763], ["O", 0.4743, 0.311, 0.733], ["Al", 0.3152, 0.5205, 0.7763], ["O", 0.3241, 0.4308, 0.7451], ["La", 0.5866, 0.8241, 0.6592], ["O", 0.21, 0.232, 0.6849], ["O", 0.8236, 0.9713, 0.6761], ["La", 0.5131, 0.9832, 0.9422], ["La", 0.1771, 0.5113, 0.9249], ["O", 0.4435, 0.6341, 0.8498], ["O", 0.1437, 0.7912, 0.6373], ["O", 0.7958, 0.213, 0.6909], ["La", 0.8174, 0.4696, 0.785], ["O", 0.4246, 0.8663, 0.9025], ["N", 0.6072, 0.7827, 0.707], ["La", 0.7783, 0.3603, 0.9345], ["O", 0.7976, 0.1398, 0.632], ["O", 0.2549, 0.6359, 0.7699], ["Al", 0.5024, 0.4669, 0.7547], ["O", 0.7773, 0.411, 0.8823], ["La", 0.5852, 0.6556, 0.9427], ["La", 0.1568, 0.1986, 0.7328], ["O", 0.0296, 0.9941, 0.961], ["O", 0.4453, 0.094, 0.6886], ["O", 0.1207, 0.1301, 0.9079], ["N", 0.2709, 0.1398, 0.856], ["O", 0.5928, 0.6661, 0.8962], ["N", 0.2829, 0.4239, 0.8894], ["La", 0.3973, 0.7164, 0.7279], ["O", 0.7889, 0.013, 0.7802], ["O", 0.8009, 0.1899, 0.963], ["N", 0.7451, 0.7497, 0.6291]]}, "structure_after_r2scan": {"lattice_angstrom": [[9.567, 5.524, 0.0], [-9.567, 5.524, 0.0], [0.0, 0.0, 47.18]], "sites_fractional": [["Ga", 0.9968, 0.4933, 0.5957], ["Ga", 0.162, 0.8262, 0.5984], ["Ga", 0.0104, 0.0028, 0.5996], ["Ga", 0.1642, 0.33, 0.5955], ["Ga", 0.3421, 0.6657, 0.5919], ["Ga", 0.3352, 0.1662, 0.5963], ["Ga", 0.5016, 0.4968, 0.585], ["Ga", 0.6874, 0.8257, 0.595], ["Ga", 0.4971, 0.9933, 0.5969], ["Ga", 0.6704, 0.3406, 0.5919], ["Ga", 0.8261, 0.6801, 0.5949], ["Ga", 0.826, 0.1577, 0.5946], ["N", 0.1718, 0.663, 0.5829], ["N", 0.3298, 0.994, 0.5829], ["N", 0.171, 0.168, 0.5817], ["N", 0.333, 0.4972, 0.5805], ["N", 0.5122, 0.8311, 0.5831], ["N", 0.4976, 0.3288, 0.579], ["N", 0.6631, 0.6603, 0.5762], ["N", 0.8408, 0.9983, 0.5811], ["N", 0.6609, 0.1649, 0.5813], ["N", 0.84, 0.5124, 0.5812], ["N", 0.0026, 0.8337, 0.5821], ["N", 0.9961, 0.3278, 0.5813], ["Ga", 0.1659, 0.6669, 0.5404], ["Ga", 0.3323, 0.9988, 0.5411], ["Ga", 0.1664, 0.1655, 0.5407], ["Ga", 0.3307, 0.4988, 0.5384], ["Ga", 0.5033, 0.8346, 0.5403], ["Ga", 0.4989, 0.3298, 0.5381], ["Ga", 0.6685, 0.668, 0.5366], ["Ga", 0.836, 0.0005, 0.5404], ["Ga", 0.6659, 0.1657, 0.5401], ["Ga", 0.8353, 0.5034, 0.54], ["Ga", 0.001, 0.8346, 0.5408], ["Ga", 0.999, 0.3322, 0.5402], ["N", 0.0, 0.5, 0.5261], ["N", 0.1667, 0.8333, 0.5261], ["N", 0.0, 0.0, 0.5261], ["N", 0.1667, 0.3333, 0.5261], ["N", 0.3333, 0.6667, 0.5261], ["N", 0.3333, 0.1667, 0.5261], ["N", 0.5, 0.5, 0.5261], ["N", 0.6667, 0.8333, 0.5261], ["N", 0.5, 0.0, 0.5261], ["N", 0.6667, 0.3333, 0.5261], ["N", 0.8333, 0.6667, 0.5261], ["N", 0.8333, 0.1667, 0.5261], ["Ga", 0.0, 0.5, 0.4846], ["Ga", 0.1667, 0.8333, 0.4846], ["Ga", 0.0, 0.0, 0.4846], ["Ga", 0.1667, 0.3333, 0.4846], ["Ga", 0.3333, 0.6667, 0.4846], ["Ga", 0.3333, 0.1667, 0.4846], ["Ga", 0.5, 0.5, 0.4846], ["Ga", 0.6667, 0.8333, 0.4846], ["Ga", 0.5, 0.0, 0.4846], ["Ga", 0.6667, 0.3333, 0.4846], ["Ga", 0.8333, 0.6667, 0.4846], ["Ga", 0.8333, 0.1667, 0.4846], ["N", 0.1667, 0.6667, 0.471], ["N", 0.3333, 1.0, 0.471], ["N", 0.1667, 0.1667, 0.471], ["N", 0.3333, 0.5, 0.471], ["N", 0.5, 0.8333, 0.471], ["N", 0.5, 0.3333, 0.471], ["N", 0.6667, 0.6667, 0.471], ["N", 0.8333, 1.0, 0.471], ["N", 0.6667, 0.1667, 0.471], ["N", 0.8333, 0.5, 0.471], ["N", 0.0, 0.8333, 0.471], ["N", 1.0, 0.3333, 0.471], ["Ga", 0.1667, 0.6667, 0.4295], ["Ga", 0.3333, 1.0, 0.4295], ["Ga", 0.1667, 0.1667, 0.4295], ["Ga", 0.3333, 0.5, 0.4295], ["Ga", 0.5, 0.8333, 0.4295], ["Ga", 0.5, 0.3333, 0.4295], ["Ga", 0.6667, 0.6667, 0.4295], ["Ga", 0.8333, 1.0, 0.4295], ["Ga", 0.6667, 0.1667, 0.4295], ["Ga", 0.8333, 0.5, 0.4295], ["Ga", 0.0, 0.8333, 0.4295], ["Ga", 1.0, 0.3333, 0.4295], ["N", 0.0, 0.5, 0.416], ["N", 0.1667, 0.8333, 0.416], ["N", 0.0, 0.0, 0.416], ["N", 0.1667, 0.3333, 0.416], ["N", 0.3333, 0.6667, 0.416], ["N", 0.3333, 0.1667, 0.416], ["N", 0.5, 0.5, 0.416], ["N", 0.6667, 0.8333, 0.416], ["N", 0.5, 0.0, 0.416], ["N", 0.6667, 0.3333, 0.416], ["N", 0.8333, 0.6667, 0.416], ["N", 0.8333, 0.1667, 0.416], ["Ga", 0.0, 0.5, 0.3745], ["Ga", 0.1667, 0.8333, 0.3745], ["Ga", 0.0, 0.0, 0.3745], ["Ga", 0.1667, 0.3333, 0.3745], ["Ga", 0.3333, 0.6667, 0.3745], ["Ga", 0.3333, 0.1667, 0.3745], ["Ga", 0.5, 0.5, 0.3745], ["Ga", 0.6667, 0.8333, 0.3745], ["Ga", 0.5, 0.0, 0.3745], ["Ga", 0.6667, 0.3333, 0.3745], ["Ga", 0.8333, 0.6667, 0.3745], ["Ga", 0.8333, 0.1667, 0.3745], ["N", 0.1667, 0.6667, 0.3609], ["N", 0.3333, 1.0, 0.3609], ["N", 0.1667, 0.1667, 0.3609], ["N", 0.3333, 0.5, 0.3609], ["N", 0.5, 0.8333, 0.3609], ["N", 0.5, 0.3333, 0.3609], ["N", 0.6667, 0.6667, 0.3609], ["N", 0.8333, 1.0, 0.3609], ["N", 0.6667, 0.1667, 0.3609], ["N", 0.8333, 0.5, 0.3609], ["N", 0.0, 0.8333, 0.3609], ["N", 1.0, 0.3333, 0.3609], ["H", 0.3333, 1.0, 0.3393], ["H", 0.1667, 0.1667, 0.3393], ["H", 0.3333, 0.5, 0.3393], ["H", 0.5, 0.8333, 0.3393], ["H", 0.6667, 0.6667, 0.3393], ["H", 0.6667, 0.1667, 0.3393], ["H", 0.8333, 0.5, 0.3393], ["H", 0.0, 0.8333, 0.3393], ["H", 1.0, 0.3333, 0.3393], ["Ga", 0.0003, 0.5072, 0.9962], ["Ga", 0.1774, 0.8379, 0.9989], ["Ga", 0.0049, 0.9972, 0.9985], ["Ga", 0.1641, 0.3377, 0.9982], ["Ga", 0.3373, 0.6697, 0.9969], ["Ga", 0.3486, 0.1687, 0.0076], ["Ga", 0.4903, 0.4925, 0.0019], ["Ga", 0.6708, 0.8508, 0.9979], ["Ga", 0.503, 0.0219, 0.0055], ["Ga", 0.6505, 0.3169, 0.0022], ["Ga", 0.8216, 0.661, 0.9978], ["Ga", 0.8344, 0.1754, 0.0001], ["N", 0.1696, 0.6682, 0.0121], ["N", 0.3283, 0.9961, 0.0178], ["N", 0.1742, 0.1693, 0.0121], ["N", 0.3288, 0.502, 0.0137], ["N", 0.5005, 0.8451, 0.012], ["N", 0.5038, 0.3401, 0.018], ["N", 0.6597, 0.6721, 0.0118], ["N", 0.8426, 0.0083, 0.0125], ["N", 0.675, 0.1707, 0.0179], ["N", 0.8242, 0.4936, 0.011], ["N", 0.9988, 0.826, 0.0118], ["N", 0.0017, 0.3416, 0.0127], ["Ga", 0.1672, 0.6662, 0.0537], ["Ga", 0.3317, 0.9977, 0.0579], ["Ga", 0.1659, 0.1674, 0.0546], ["Ga", 0.3319, 0.5002, 0.0546], ["Ga", 0.4997, 0.8335, 0.0542], ["Ga", 0.5018, 0.3356, 0.0578], ["Ga", 0.6662, 0.668, 0.0539], ["Ga", 0.8343, 0.0012, 0.0542], ["Ga", 0.6687, 0.1676, 0.0575], ["Ga", 0.8328, 0.4992, 0.0536], ["Ga", 0.9999, 0.8318, 0.0538], ["Ga", 0.0003, 0.3353, 0.054], ["N", 0.0, 0.5, 0.0686], ["N", 0.1667, 0.8333, 0.0686], ["N", 0.0, 0.0, 0.0686], ["N", 0.1667, 0.3333, 0.0686], ["N", 0.3333, 0.6667, 0.0686], ["N", 0.3333, 0.1667, 0.0686], ["N", 0.5, 0.5, 0.0686], ["N", 0.6667, 0.8333, 0.0686], ["N", 0.5, 0.0, 0.0686], ["N", 0.6667, 0.3333, 0.0686], ["N", 0.8333, 0.6667, 0.0686], ["N", 0.8333, 0.1667, 0.0686], ["Ga", 0.0, 0.5, 0.1101], ["Ga", 0.1667, 0.8333, 0.1101], ["Ga", 0.0, 0.0, 0.1101], ["Ga", 0.1667, 0.3333, 0.1101], ["Ga", 0.3333, 0.6667, 0.1101], ["Ga", 0.3333, 0.1667, 0.1101], ["Ga", 0.5, 0.5, 0.1101], ["Ga", 0.6667, 0.8333, 0.1101], ["Ga", 0.5, 0.0, 0.1101], ["Ga", 0.6667, 0.3333, 0.1101], ["Ga", 0.8333, 0.6667, 0.1101], ["Ga", 0.8333, 0.1667, 0.1101], ["N", 0.1667, 0.6667, 0.1237], ["N", 0.3333, 1.0, 0.1237], ["N", 0.1667, 0.1667, 0.1237], ["N", 0.3333, 0.5, 0.1237], ["N", 0.5, 0.8333, 0.1237], ["N", 0.5, 0.3333, 0.1237], ["N", 0.6667, 0.6667, 0.1237], ["N", 0.8333, 1.0, 0.1237], ["N", 0.6667, 0.1667, 0.1237], ["N", 0.8333, 0.5, 0.1237], ["N", 0.0, 0.8333, 0.1237], ["N", 1.0, 0.3333, 0.1237], ["Ga", 0.1667, 0.6667, 0.1651], ["Ga", 0.3333, 1.0, 0.1651], ["Ga", 0.1667, 0.1667, 0.1651], ["Ga", 0.3333, 0.5, 0.1651], ["Ga", 0.5, 0.8333, 0.1651], ["Ga", 0.5, 0.3333, 0.1651], ["Ga", 0.6667, 0.6667, 0.1651], ["Ga", 0.8333, 1.0, 0.1651], ["Ga", 0.6667, 0.1667, 0.1651], ["Ga", 0.8333, 0.5, 0.1651], ["Ga", 0.0, 0.8333, 0.1651], ["Ga", 1.0, 0.3333, 0.1651], ["N", 0.0, 0.5, 0.1787], ["N", 0.1667, 0.8333, 0.1787], ["N", 0.0, 0.0, 0.1787], ["N", 0.1667, 0.3333, 0.1787], ["N", 0.3333, 0.6667, 0.1787], ["N", 0.3333, 0.1667, 0.1787], ["N", 0.5, 0.5, 0.1787], ["N", 0.6667, 0.8333, 0.1787], ["N", 0.5, 0.0, 0.1787], ["N", 0.6667, 0.3333, 0.1787], ["N", 0.8333, 0.6667, 0.1787], ["N", 0.8333, 0.1667, 0.1787], ["Ga", 0.0, 0.5, 0.2202], ["Ga", 0.1667, 0.8333, 0.2202], ["Ga", 0.0, 0.0, 0.2202], ["Ga", 0.1667, 0.3333, 0.2202], ["Ga", 0.3333, 0.6667, 0.2202], ["Ga", 0.3333, 0.1667, 0.2202], ["Ga", 0.5, 0.5, 0.2202], ["Ga", 0.6667, 0.8333, 0.2202], ["Ga", 0.5, 0.0, 0.2202], ["Ga", 0.6667, 0.3333, 0.2202], ["Ga", 0.8333, 0.6667, 0.2202], ["Ga", 0.8333, 0.1667, 0.2202], ["N", 0.1667, 0.6667, 0.2338], ["N", 0.3333, 1.0, 0.2338], ["N", 0.1667, 0.1667, 0.2338], ["N", 0.3333, 0.5, 0.2338], ["N", 0.5, 0.8333, 0.2338], ["N", 0.5, 0.3333, 0.2338], ["N", 0.6667, 0.6667, 0.2338], ["N", 0.8333, 1.0, 0.2338], ["N", 0.6667, 0.1667, 0.2338], ["N", 0.8333, 0.5, 0.2338], ["N", 0.0, 0.8333, 0.2338], ["N", 1.0, 0.3333, 0.2338], ["H", 0.3333, 1.0, 0.2554], ["H", 0.1667, 0.1667, 0.2554], ["H", 0.3333, 0.5, 0.2554], ["H", 0.5, 0.8333, 0.2554], ["H", 0.6667, 0.6667, 0.2554], ["H", 0.6667, 0.1667, 0.2554], ["H", 0.8333, 0.5, 0.2554], ["H", 0.0, 0.8333, 0.2554], ["H", 1.0, 0.3333, 0.2554], ["O", 0.255, 0.4194, 0.805], ["O", 0.9488, 0.317, 0.9114], ["La", 0.1853, 0.6268, 0.6613], ["O", 0.013, 0.8223, 0.8917], ["La", 0.0353, 0.755, 0.7212], ["O", 0.1016, 0.111, 0.7825], ["La", 0.8946, 0.8719, 0.788], ["O", 0.4785, 0.9619, 0.6352], ["O", 0.5071, 0.6337, 0.7714], ["O", 0.074, 0.859, 0.8319], ["O", 0.1867, 0.9963, 0.7191], ["La", 0.9872, 0.2553, 0.791], ["O", 0.1219, 0.6248, 0.8842], ["N", 0.8021, 0.6308, 0.8132], ["La", 0.5937, 0.864, 0.8683], ["La", 0.9071, 0.6213, 0.8555], ["O", 0.3916, 0.6257, 0.6496], ["La", 0.4182, 0.0844, 0.7372], ["O", 0.9974, 0.7162, 0.7664], ["La", 0.7698, 0.0286, 0.7279], ["O", 0.5271, 0.4019, 0.7853], ["O", 0.5291, 0.4395, 0.8563], ["Al", 0.6385, 0.4097, 0.7176], ["O", 0.8565, 0.8631, 0.7372], ["O", 0.3159, 0.7864, 0.8368], ["O", 0.3704, 0.1977, 0.6345], ["La", 0.2349, 0.0119, 0.6667], ["O", 0.6036, 0.0743, 0.8502], ["O", 0.377, 0.0383, 0.7883], ["La", 0.9122, 0.1046, 0.9329], ["O", 0.6338, 0.4166, 0.6812], ["Al", 0.7334, 0.7365, 0.7137], ["La", 0.843, 0.2354, 0.8645], ["La", 0.6066, 0.0258, 0.8001], ["O", 0.2474, 0.7694, 0.7008], ["O", 0.797, 0.6527, 0.9588], ["La", 0.6205, 0.1888, 0.6572], ["N", 0.9824, 0.2695, 0.7326], ["La", 0.5347, 0.2399, 0.8726], ["O", 0.1849, 0.3554, 0.6334], ["La", 0.1898, 0.7922, 0.7983], ["O", 0.0117, 0.2228, 0.8402], ["La", 0.3931, 0.3973, 0.6594], ["O", 0.7348, 0.866, 0.8289], ["O", 0.0114, 0.534, 0.8219], ["Al", 0.8899, 0.353, 0.7144], ["O", 0.8605, 0.748, 0.6849], ["O", 0.6684, 0.3832, 0.6285], ["O", 0.0036, 0.5405, 0.9576], ["La", 0.0166, 0.7838, 0.938], ["La", 0.2767, 0.2082, 0.947], ["Al", 0.2665, 0.2554, 0.8857], ["O", 0.6683, 0.572, 0.7323], ["O", 0.4622, 0.4323, 0.965], ["La", 0.2491, 0.8712, 0.8725], ["O", 0.2343, 0.8849, 0.9613], ["O", 0.4039, 0.2583, 0.9086], ["O", 0.6735, 0.8797, 0.9589], ["La", 0.312, 0.2095, 0.8087], ["O", 0.1421, 0.3144, 0.9595], ["O", 0.5423, 0.9654, 0.7467], ["La", 0.8362, 0.5517, 0.6565], ["O", 0.7543, 0.3658, 0.7339], ["O", 0.6117, 0.1505, 0.9134], ["N", 0.0362, 0.0092, 0.6388], ["La", 0.2038, 0.5298, 0.8464], ["O", 0.7757, 0.2522, 0.8042], ["La", 0.9856, 0.2, 0.6615], ["O", 0.9844, 0.4799, 0.6342], ["O", 0.97, 0.5191, 0.695], ["O", 0.3676, 0.6686, 0.9587], ["La", 0.5859, 0.602, 0.817], ["Al", 0.8808, 0.8734, 0.6564], ["La", 0.0045, 0.0049, 0.8612], ["O", 0.8189, 0.0262, 0.8876], ["O", 0.5056, 0.1684, 0.9767], ["Al", 0.4668, 0.5318, 0.8766], ["O", 0.4658, 0.3194, 0.731], ["Al", 0.3198, 0.5323, 0.7766], ["O", 0.3214, 0.4413, 0.7453], ["La", 0.5903, 0.8392, 0.6576], ["O", 0.2153, 0.239, 0.6838], ["O", 0.8279, 0.972, 0.6772], ["La", 0.4963, 0.9601, 0.9416], ["La", 0.1766, 0.5151, 0.9243], ["O", 0.4479, 0.6373, 0.8505], ["O", 0.143, 0.7919, 0.6371], ["O", 0.7936, 0.2179, 0.6891], ["La", 0.8168, 0.4775, 0.7854], ["O", 0.4116, 0.8516, 0.9022], ["N", 0.5899, 0.765, 0.7038], ["La", 0.7849, 0.3581, 0.9317], ["O", 0.7897, 0.1262, 0.6321], ["O", 0.2584, 0.6476, 0.7719], ["Al", 0.5007, 0.4751, 0.7535], ["O", 0.7735, 0.4066, 0.882], ["La", 0.5797, 0.6467, 0.9422], ["La", 0.1648, 0.2085, 0.732], ["O", 0.0258, 0.9932, 0.9599], ["O", 0.4496, 0.0932, 0.6893], ["O", 0.1175, 0.1383, 0.9068], ["N", 0.2677, 0.1441, 0.8563], ["O", 0.6032, 0.6682, 0.8962], ["N", 0.2902, 0.4329, 0.8912], ["La", 0.404, 0.7361, 0.7304], ["O", 0.8037, 0.0345, 0.7775], ["O", 0.7934, 0.1895, 0.9632], ["N", 0.7503, 0.7544, 0.6283]]}, "definitions": "The barrier for holes is the channel's valence edge less the insulator's, and that for electrons is the insulator's conduction edge less the channel's. By our own rule, the glass's valence edge passes over one filled level for every 20 anions, which in oxides usually puts it 0.2 to 0.7 eV under the highest, and with nitrogen can put it further. Its conduction edge passes over up to as many empty levels that are spread over fewer than ten atoms.", "run_times": ["r²SCAN and HSE06 on the channel's crystal (4 atoms): 11 s on 16 vCPUs (Intel Xeon).", "melt, quench and vibrations of the glass with PET-MAD, 6 runs (97 atoms): 1,445 to 1,793 s each on 4 vCPUs (AMD EPYC).", "r²SCAN relaxation of the glass in the DFT code, 6 runs (97 atoms): 278 to 640 s each on 16 vCPUs (AMD EPYC, Intel Xeon).", "levels of the glass in the DFT code, once with HSE06 and twice with dielectric-dependent PBE0, 6 runs (97 atoms): 256 to 972 s each on 16 vCPUs (AMD EPYC, Intel Xeon).", "melt and quench of the insulator on the channel with PET-MAD, 10 runs (276 atoms): 503 to 1,625 s each on 16 vCPUs (AMD EPYC, Intel Xeon).", "r²SCAN relaxation of the stack in the DFT code, 10 runs (366 atoms): 636 to 1,813 s each on 16 vCPUs (Intel Xeon)."]}